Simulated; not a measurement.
{"formula": "SrRh4B4", "space_group": "P4_2/n", "property": "electric field gradients and quadrupole couplings", "method": {"name": "r²SCAN", "program": "dft", "known_error": "In our tests on 74 crystals, 83 quadrupole couplings of various elements lay typically 10% from the measured ones, and within 25% four times in five, though small ones can be far off."}, "notes": ["The gradients are for atoms at rest. Vzz is the tensor's principal value of largest size. A coupling is the size of eQVzz/h, for the isotope's tabulated quadrupole moment Q (Stone, IAEA, INDC(NDS)-0833, 2021)."], "caution": "Some of these results are doubtful; see the notes after them.", "values": {"sites": {"Sr": {"Vzz_1e21_V_per_m2": 7.87, "asymmetry": 0.0, "isotope": "87Sr", "quadrupole_coupling_size_MHz": 58.1, "highest_NQR_line_MHz": 9.68}, "Rh": {"Vzz_1e21_V_per_m2": 4.23, "asymmetry": 0.63}, "B": {"Vzz_1e21_V_per_m2": 1.32, "asymmetry": 0.67, "Vzz_axis": "at 88° to its shortest bond (to B)", "isotope": "11B", "quadrupole_coupling_size_MHz": 1.29, "highest_NQR_line_MHz": 0.694}}}, "structure": {"origin_choice": 2, "cell": {"a": 7.564, "c": 4.002}, "sites": [["Sr", "2a", 0.25, 0.25, 0.25], ["Rh", "8g", 0.0998, 0.6372, 0.1432], ["B", "8g", 0.0405, 0.912, 0.1441]], "relaxed_in": "r²SCAN", "starting_structure": "a calculated one from the Alexandria database"}, "ground_state": {"method": "r²SCAN", "program": "dft", "energy_above_hull_meV_per_atom": 8, "magnetic_order": "none"}, "notes_on_the_results": {"notes": ["By Löwdin's projections, B's p orbital along the axis of Vzz holds 0.72 electrons, and the two across it 0.87 each on average. These counts move charge from anions to cations, so they compare only between sites with like neighbours, and to about 0.03 electron. In our tests an imbalance of under 0.2 electron followed the gradient poorly.", "At Sr and Rh, a coarser mesh of k-points may change the gradient by up to a quarter, or by 0.04 × 10²¹ V/m² where it is small."]}, "run_times": {"this_property": ["r²SCAN single point with electric field gradients, 2 runs (18 atoms): 12 s (400 k-points) and 15 s (792 k-points) on 16 vCPUs (Intel Xeon).", "r²SCAN single point (18 atoms, 400 k-points): 10 s on 16 vCPUs (AMD EPYC).", "Together these used 9.9 vCPU-minutes."]}}